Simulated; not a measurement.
{"material": "A free film of tetragonal (P4₂/nmc) HfO2 with (101) faces, 8 layers of cations thick, at its crystal's own lattice, bare", "series": ["A free film of tetragonal (P4₂/nmc) HfO2 with (101) faces, at its crystal's own lattice, bare. What changes is the thickness.", "A free film of HfO2 with faces that come from the fluorite cube's {111}, 8 layers of cations thick, at its crystal's own lattice, bare. What changes is the phase and its face.", "A free film of a compound in the phase tetragonal (P4₂/nmc) with (101) faces, 8 layers of cations thick, at its crystal's own lattice, bare. What changes is the compound.", "A free film of tetragonal (P4₂/nmc) HfO2 with (101) faces, 8 layers of cations thick, bare. What changes is the strain.", "A free film of tetragonal (P4₂/nmc) HfO2 with (101) faces, 8 layers of cations thick, at its crystal's own lattice, with both faces ended alike. What changes is the ending."], "method": "Plane-wave PAW DFT in VASP 6.6.1, with static nuclei and a 600 eV cutoff, on a neutral periodic film of Hf32O64 with 14 Å of vacuum and a dipole correction. It was cut from the crystal's r²SCAN+rVV10 structure (indexed on a cell of 3.565, 3.565 and 5.157 Å at 90.0°, 90.0° and 90.0°), with a face of 7.131 × 7.212 Å at 60.4°. Energies are on a 1×2 k-mesh that is shifted off Γ. Levels are on a 2×2 one with Γ, which can miss a band's edge, and so are HSE06's energies, as differences from r²SCAN+rVV10's. One-shot HSE06 is HSE06's energy and levels on r²SCAN+rVV10's orbitals, without self-consistency. There is no vibrational energy, substrate or electrode. The learned potential PET-MAD, with an electrostatic term of ours, relaxed 260 arrangements of a face on 1 cut between the layers of cations, with the inside held, and then 10 whole films. It also relaxed 3 starts made from the forms that like films take at another thickness or strain, in a smaller cell or in a like compound. With steps from PET-MAD, r²SCAN+rVV10 relaxed 4 structures, and this is the lowest that keeps the phase. The others ended +0.00, +0.01 and +0.01 eV from it. No larger cell was searched, and no other phase unless this film or a like one fell into it. Every atom was free, with no symmetry. The other functionals' values are single points on that structure and on its crystal's. By our own marks, a film keeps its phase if at most a twentieth of its middle layers' bonds break, as few are new, and as vectors they lie within 0.3 Å of the crystal's on average, and keep 40% of the differences between their lengths. A bond that moves by over 1.2 Å counts as broken.", "known_errors": ["r²SCAN+rVV10's bare surface energies, as means over Wulff shapes, against 17 measured on oxides, nearly all by calorimetry on powders: 28% off on average (our mark is 25%), and 7 are too large in size; the changes between them are 79% off (mark 50%), and 37 of 49 go the right way. This missed our marks. The measurements disagree too: monoclinic ZrO2 has 3.45 J/m² by its heat of solution (Radha et al., 2009), and 1.93 by that of adsorbing water (Drazin and Castro, 2015).", "r²SCAN+rVV10's shifts of the outer atoms, against 18 from diffraction on TiO2, Al2O3, MgO and ZnO: 64% off on average (our mark is 40%), and 12 are too large in size; 16 of 18 have the right sign. This missed our marks.", "The crystals' ionisation energies in HSE06, one-shot or self-consistent, against 9 from photoemission on oxides and GaN: 7% off on average (our mark is 10%), and 3 are too large in size; the changes between them are 71% off (mark 50%), and 24 of 27 go the right way. This missed our marks.", "A search with twice the effort, from another seed, found a lower form, by over 0.02 J/m², in 0 of 40 bare films that keep their phase. The largest gain was 0.00 J/m², or 0% of their mean surface energy.", "The records give the forms so found, but a film with no such start may have missed as much.", "In PBEsol, Quantum ESPRESSO's energies for each area differ from VASP's by 1.1% on average, in 82 of our bare films.", "On average over the 348 of our bare HfO2 films that had both, one-shot HSE06 differs from self-consistent HSE06 by 0.3% in the energy for each area, +0.05 eV (+0.6%) in the ionisation energy and +0.13 eV (+2.5%) in the gap.", "Another code, our DFT code, with its own PAW files, puts the polar, antipolar and tetragonal crystals' r²SCAN+rVV10 energies over the monoclinic's within 2.1 meV per cation of VASP's, and within 3.5%."], "thickness_at_the_crystal's_density_nm": 2.35, "r²SCAN+rVV10_phase": "Of the 160 bonds that its middle has as cut, it has broken 0, and it has made 0 new. As vectors they lie 0.02 Å from the crystal's, and have 95% of the differences between their lengths. The coordination there is 6.9. So it keeps its phase.", "energies": {"about": "The film's energy over that of its crystal, for the area of its two faces, so it's their mean.", "surface_energy_J_per_m2": {"r²SCAN+rVV10": 1.558, "r²SCAN": 1.317, "PBEsol": 1.241, "LDA": 1.472, "one-shot HSE06": 1.201, "spread_as_percent_of_the_main_value": 23}, "the_compound's_usual_phase": "monoclinic (P2₁/c)", "the_film's_energy_over_that_phase's_crystal_meV_per_cation": {"r²SCAN+rVV10": 399.4, "r²SCAN": 377.2, "PBEsol": 351.3, "LDA": 371.3, "one-shot HSE06": 364.9}, "its_own_crystal's_part_of_that_meV_per_cation": {"r²SCAN+rVV10": 127.8, "r²SCAN": 147.5, "PBEsol": 134.8, "LDA": 114.6, "one-shot HSE06": 155.5}}, "r²SCAN+rVV10_stress": {"about": "The film's stress beyond its crystal's, as the mean of its two faces. It's positive where a face would shrink, and x is along the cell's first axis.", "surface_stress_N_per_m": {"xx": 5.99, "yy": 5.14, "xy": -0.03}}, "levels_eV": {"the_top's_vacuum_over_the_bottom's": {"r²SCAN+rVV10": 0.0, "r²SCAN": 0.0, "PBEsol": 0.0, "LDA": 0.0}, "about_the_edges": "Against the vacuum beside each face. The film's own edges are its last filled and first empty levels, wherever in the film they lie. The crystal's edges are those of the bulk, placed by the mean potential at the middle layers' cations, so they leave out surface states and confinement.", "the_film's_own_edges": {"r²SCAN+rVV10": {"top": {"ionisation_energy": 7.15, "electron_affinity": 2.41}, "bottom": {"ionisation_energy": 7.15, "electron_affinity": 2.42}, "gap": 4.74}, "one-shot HSE06": {"top": {"ionisation_energy": 7.9, "electron_affinity": 1.95}, "bottom": {"ionisation_energy": 7.9, "electron_affinity": 1.95}, "gap": 5.95}}, "the_crystal's_edges": {"r²SCAN+rVV10": {"top": {"ionisation_energy": 7.64, "electron_affinity": 2.46}, "bottom": {"ionisation_energy": 7.64, "electron_affinity": 2.46}, "gap": 5.18}, "one-shot HSE06": {"top": {"ionisation_energy": 8.34, "electron_affinity": 2.0}, "bottom": {"ionisation_energy": 8.35, "electron_affinity": 2.0}, "gap": 6.35}}}, "r²SCAN+rVV10_structure": {"about": "Coordinations are Hoppe's effective ones, with their weighted bond lengths. An anion's charge is Bader's, with its hydrogens'. A face's anions are those down to 1.2 Å under its outer layer of cations.", "space_group_within_0.05_A": "P2_1/m", "its_cut_leaves_two_like_faces": true, "the_crystal": {"coordination": 6.8, "bond_A": 2.143, "bader_charge_e": 2.68, "anions": ["8 O on 4 cations at 2.21 Å, -1.34 e"]}, "layers_of_cations_from_the_top": {"coordination": [6.2, 7.0, 6.9, 6.8, 6.8, 6.9, 7.0, 6.2], "bond_A": [2.154, 2.149, 2.147, 2.144, 2.144, 2.147, 2.149, 2.154], "bader_charge_e": [2.67, 2.68, 2.68, 2.68, 2.68, 2.68, 2.68, 2.67]}, "spacings_between_them_A": [2.876, 2.925, 2.928, 2.929, 2.928, 2.925, 2.876], "their_changes_from_the_crystal's_percent": [-1.9, -0.2, -0.2, -0.1, -0.2, -0.3, -1.9], "each_face's_anions_and_any_foreign_ones_inside": {"top": ["4 O on 3 cations at 2.22 Å, -1.34 e", "4 O on 4 cations at 2.19 Å, -1.33 e"], "bottom": ["4 O on 3 cations at 2.22 Å, -1.34 e", "4 O on 4 cations at 2.19 Å, -1.33 e"]}, "cell_A": [[7.131, 0.0, 0.0], [3.565, 6.269, 0.0], [0.0, 0.0, 36.1]], "fractional_positions": {"O": "0.9334 0.6356 0.8064; 0.4335 0.6356 0.8064; 0.4566 0.0892 0.8012; 0.9567 0.0892 0.8012; 0.5971 0.3084 0.7650; 0.0971 0.3085 0.7650; 0.1254 0.7516 0.7587; 0.6255 0.7517 0.7587; 0.2662 0.9699 0.7265; 0.7662 0.9700 0.7265; 0.7942 0.4141 0.7200; 0.2943 0.4141 0.7200; 0.9331 0.6363 0.6859; 0.4330 0.6365 0.6859; 0.4623 0.0776 0.6789; 0.9625 0.0776 0.6789; 0.6009 0.3008 0.6458; 0.1009 0.3009 0.6458; 0.1319 0.7386 0.6380; 0.6320 0.7387 0.6380; 0.2688 0.9648 0.6052; 0.7688 0.9650 0.6052; 0.8011 0.4003 0.5975; 0.3013 0.4003 0.5975; 0.9380 0.6266 0.5648; 0.4380 0.6267 0.5647; 0.4702 0.0620 0.5570; 0.9703 0.0620 0.5570; 0.6067 0.2891 0.5242; 0.1067 0.2892 0.5241; 0.1392 0.7241 0.5163; 0.6394 0.7241 0.5163; 0.2759 0.9508 0.4837; 0.7759 0.9509 0.4836; 0.8083 0.3859 0.4758; 0.3084 0.3860 0.4758; 0.9448 0.6130 0.4430; 0.4448 0.6131 0.4430; 0.4771 0.0484 0.4352; 0.9773 0.0484 0.4352; 0.6140 0.2746 0.4025; 0.1141 0.2747 0.4025; 0.1463 0.7101 0.3948; 0.6463 0.7102 0.3948; 0.2831 0.9364 0.3620; 0.7832 0.9364 0.3620; 0.8143 0.3741 0.3542; 0.3144 0.3742 0.3542; 0.9525 0.5973 0.3211; 0.4527 0.5973 0.3211; 0.4820 0.0386 0.3141; 0.9820 0.0387 0.3141; 0.6210 0.2609 0.2800; 0.1210 0.2609 0.2800; 0.1487 0.7050 0.2735; 0.6487 0.7051 0.2735; 0.7895 0.9233 0.2413; 0.2893 0.9234 0.2413; 0.8182 0.3666 0.2350; 0.3181 0.3667 0.2350; 0.9584 0.5858 0.1987; 0.4585 0.5859 0.1987; 0.4813 0.0394 0.1936; 0.9812 0.0394 0.1936", "Hf": "0.2822 0.9381 0.7837; 0.7822 0.9381 0.7837; 0.7754 0.4518 0.7810; 0.2755 0.4517 0.7810; 0.6158 0.2710 0.7035; 0.1158 0.2710 0.7035; 0.1130 0.7765 0.7019; 0.6130 0.7765 0.7019; 0.9518 0.5990 0.6219; 0.4517 0.5990 0.6219; 0.9503 0.1020 0.6214; 0.4503 0.1020 0.6214; 0.2889 0.9247 0.5407; 0.7889 0.9247 0.5407; 0.7882 0.4261 0.5404; 0.2882 0.4261 0.5404; 0.1268 0.2489 0.4596; 0.6268 0.2489 0.4596; 0.6262 0.7503 0.4593; 0.1262 0.7503 0.4593; 0.4649 0.5730 0.3786; 0.9649 0.5730 0.3786; 0.4633 0.0760 0.3781; 0.9633 0.0760 0.3781; 0.8021 0.8985 0.2981; 0.3021 0.8985 0.2981; 0.7995 0.4040 0.2965; 0.2995 0.4039 0.2965; 0.1400 0.2233 0.2190; 0.6401 0.2232 0.2190; 0.1329 0.7369 0.2163; 0.6329 0.7369 0.2163"}}, "run_times": ["a crystal's r²SCAN+rVV10 relaxation in VASP, with steps from PET-MAD (12 atoms): 264 s on 8 vCPUs (AMD EPYC).", "a search of the faces with the learned potential PET-MAD, 2 runs (96 atoms): 254 to 288 s each on 16 vCPUs (AMD EPYC, Intel Xeon).", "a film's r²SCAN+rVV10 relaxation in VASP, with steps from PET-MAD, 5 runs (96 atoms): 1,427 to 11,680 s each on 32 vCPUs (AMD EPYC, Intel Xeon).", "relaxations with the learned potential PET-MAD (96 atoms): 78 s on 8 vCPUs (AMD EPYC).", "a film's single points in VASP, in r²SCAN+rVV10, r²SCAN, PBEsol and the LDA, with Bader's charges by critic2 (96 atoms): 2,080 s on 32 vCPUs (AMD EPYC).", "a film's one-shot HSE06 single point in VASP, after one in r²SCAN+rVV10 (96 atoms): 2,663 s on 32 vCPUs (AMD EPYC).", "a crystal's single points in VASP, in r²SCAN+rVV10, r²SCAN, PBEsol and the LDA, with Bader's charges by critic2, 2 runs (12 atoms): 244 to 288 s each on 8 vCPUs (AMD EPYC).", "a crystal's one-shot HSE06 single point in VASP, after one in r²SCAN+rVV10, 3 runs (12 atoms): 135 to 234 s each on 8 vCPUs (AMD EPYC).", "a crystal's r²SCAN+rVV10 relaxation in VASP, with steps from PET-MAD (12 atoms): 473 s on 16 vCPUs (AMD EPYC).", "a crystal's single points in VASP, in r²SCAN+rVV10, r²SCAN, PBEsol and the LDA, with Bader's charges by critic2 (12 atoms): 176 s on 16 vCPUs (AMD EPYC)."]}